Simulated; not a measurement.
{"formula": "Co3InSnS2", "space_group": "R-3m", "property": "point defect", "of": {"defect": "P on S's site"}, "method": {"name": "HSE06 supercell at one k-point, with the atoms held where r²SCAN left them after a search in PBEsol, and corrected for its size", "program": "VASP 6.6.1, with our DFT code for the band gap and the permittivities, and pydefect 0.10.1 for the correction", "known_error": "Only two deep acceptors' levels were checked, which were 0.06 and 0.13 eV deeper than measured."}, "notes": ["Charges from +1 to −1 were calculated, in a supercell of 56 atoms whose images lie 10.5 Å apart. There, at one mean-value k-point, away from Γ, VASP relaxed eight defect structures with PBEsol, and then, with r²SCAN, the best at each charge that the defect held. A relaxation stops, often at its first step in the second functional, once it is predicted to gain under 4 meV more in the first or 8 meV in the second, and that gain is counted. One that runs out of steps may have up to 50 meV left. The size correction (after Kumagai and Oba) uses a static permittivity of 51 to 52 by axis.", "This method can miss carriers that trap themselves on low-spin Co in its oxides, so it may miss one on Co here, and a shallow level may in truth be deep.", "Only the nearest neighbours are listed, so longer bonds may be left out.", "HSE06 may make the gap of a non-magnetic compound of Co far too wide, as it does pyrite's by over 1 eV, so levels may lie nearer one edge or both than is given.", "The remaining notes are on the crystal's structure and ground state.", "r²SCAN puts the magnetic metals Cr, Fe and Co too low in energy beside many of their compounds, so this crystal's energy above the hull may be too high."], "caution": "Some of these results are doubtful; see the notes after them.", "structure": {"cell": {"a": 5.252, "c": 13.528}, "sites": [["Co", "9d", 0.5, 0, 0.5], ["In", "3a", 0, 0, 0], ["Sn", "3b", 0, 0, 0.5], ["S", "6c", 0, 0, 0.279]], "relaxed_in": "r²SCAN", "starting_structure": "a calculated one from the Materials Project"}, "values": {"host_band_gap_eV": 0.72, "stable_charges": null, "transition_levels": [{"charges": "0/-1", "above_valence_band_eV": null, "below_conduction_band_eV": null}]}, "ground_state": {"method": "r²SCAN", "program": "our DFT code", "energy_above_hull_meV_per_atom": 34, "magnetic_order": "none"}, "notes_on_the_results": {"notes": ["VASP then ran HSE06 on two of the defect's structures and on the perfect cell, with the atoms held. Those are the states that were stable in r²SCAN or might become so, and the hybrid hasn't tested any other charge. The valence-band top is the perfect cell's highest level, moved by r²SCAN's step from its k-point to the true top, and the gap of 0.7 eV is HSE06's by our DFT code. These values leave out spin–orbit coupling, which hardly changes the ground state's gap.", "In a hybrid, at least one of this crystal's defects came out stable throughout the gap with its spin spread over many atoms. So the host's own atoms probably take moments in any cell that has spin, which then lies far too low beside those that were run without it. No charge or level here is settled.", "As the Fermi level rises through the gap, the defect's charge seems to go from 0 to −1. (0/−1) came out shallow: no deeper state of its hole was found, and a hydrogen-like model with a calculated band mass of 0.96 free-electron masses binds it by under 0.01 eV. No positive state was found to be stable in the gap.", "Counting from the valence-band top, the study from r²SCAN's energies, in the same gap, has (0/−1) shallow, under 0.01 eV from the valence-band top by a hydrogen-like model.", "At a charge of −1, it has 3 Co at 2.17 Å, where S had 3 Co at 2.15 Å.", "In HSE06 some of the charge is in a band at a charge of 0, so that state is left out.", "These further numbers aren't settled. A state at a charge of 0 isn't counted, since some of the charge is in a band. If it is counted, then by HSE06's own states, at 0 and −1, (0/−1) lies 4.01 eV inside the conduction band, and the charge is 0 throughout the gap. A level so far inside a band says little of the defect, since one of its two states is then far from the lowest at its charge. The energy of so spread an electron depends on the cell. At its one k-point, the perfect crystal's lowest empty level lies 0.48 eV above the conduction-band bottom, and the electron gains up to 0.15 eV by exchange with itself.", "The remaining notes are on the crystal's structure and ground state.", "In r²SCAN, a gap as narrow as this crystal's is often half the real one, or less."]}, "run_times": {"this_property": ["Our DFT code, r²SCAN single point (7 atoms, 108 k-points): 7 s on 4 vCPUs (AMD EPYC).", "Our DFT code, HSE06 single point with band energies, 2 runs (7 atoms, 5×5×5 k-mesh): 35 s (bands at 3 k-points) and 49 s (bands at 5 k-points) on 16 vCPUs (AMD EPYC).", "Our DFT code, HSE06 single point (7 atoms, 5×5×5 k-mesh): 21 s on 16 vCPUs (AMD EPYC).", "Our DFT code, r²SCAN single point with band energies (7 atoms, 6×6×6 k-mesh, bands at 4 k-points): 7 s on 4 vCPUs (AMD EPYC).", "Our DFT code, r²SCAN DFPT Γ-point phonons, permittivity and Born charges with their ground state (7 atoms, 7×7×7 k-mesh, further k-points of its own for the field's response): 45 s on 16 vCPUs (AMD EPYC).", "pydefect, finite-size charge corrections, 8 runs: 2 to 3 s each on 4 vCPUs, summing to 17 s.", "Its runs, timed or not, include those on the perfect crystal, and the semilocal search for the defect's structures."]}}